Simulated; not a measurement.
{"formula": "Bi2Sn2O7", "space_group": "Fd-3m", "property": "core-level binding energy in X-ray photoemission", "of": {"line": "Sn 3d5/2"}, "method": {"name": "HSE06 without the valence electrons' spin–orbit coupling, with a core electron taken out of one atom in a supercell of 88 atoms, and the valence electrons relaxed (ΔSCF)", "program": "dft", "known_error": "In our tests without moments, this calculation in HSE06 put 15 measured lines of elements past Ti too low by 0.4 to 2.8 eV, so only differences between one element's crystals should be set against measurements."}, "notes": ["The hole leaves the supercell charged. The DFT code adds 0.36 eV for its periodic images, with the electrons' permittivity of 5.4 that it gives in r²SCAN.", "Counted from the valence band's top, an energy tells as much of that top as of the atom's charge, and a spectrum that is counted from the Fermi level would lie higher.", "The energies are the calculation's own, with no measured line to set their scale. In the supercell, the DFT code's search for a lower state of the electrons was off. Satellites, vibrations and surfaces are left out.", "The remaining notes are on the crystal's structure and ground state.", "A real form can lie above another if it is made at high pressure or temperature. DFT can also misrank two forms, as r²SCAN puts rutile above anatase, and hcp Co above bcc.", "With spin–orbit coupling a gap in r²SCAN is usually too narrow, so it needn't be nearer the real one than the gap without."], "caution": "The crystal's structure or ground state is in some doubt; see the notes after the results.", "structure": {"origin_choice": 2, "cell": {"a": 10.625}, "sites": [["Bi", "16c", 0, 0, 0], ["Sn", "16d", 0.5, 0.5, 0.5], ["O", "8a", 0.125, 0.125, 0.125], ["O", "48f", 0.4191, 0.125, 0.125]], "relaxed_in": "r²SCAN", "starting_structure": "a calculated one from the Materials Project"}, "values": {"binding_energy_from_the_valence_band_top_eV": 481.05, "counted_from": "the valence band's top"}, "ground_state": {"method": "r²SCAN", "program": "dft", "energy_above_hull_meV_per_atom": 22, "magnetic_order": "none"}, "notes_on_the_results": {"notes": ["The same calculation in plain r²SCAN gives 484.05 eV. Part of that difference is the core's own, and alike in all of the element's crystals.", "The remaining notes are on the crystal's structure and ground state.", "The crystal lies 22 meV per atom above another structure of this formula, one from OQMD in space group Cc.", "Without spin–orbit coupling, a wide gap in r²SCAN of an oxide of Bi is typically within about 10% of the measured edge of absorption."]}, "run_times": {"this_property": ["HSE06 single point (22 atoms, 16 k-points): 16 s on 16 vCPUs (AMD EPYC).", "r²SCAN DFPT permittivity and Born charges with their ground state (22 atoms, 3×3×3 k-mesh, 4×4×4 k-mesh for the field's response in a reduced basis): 83 s on 16 vCPUs (AMD EPYC).", "pydefect, image-charge correction: 2 s on 4 vCPUs (AMD EPYC).", "HSE06 ΔSCF core-level binding energy from a ground state and a spin-polarised core-hole run (88 atoms, 4 k-points): 6.4 min on 32 vCPUs (AMD EPYC).", "r²SCAN single point (22 atoms, 16 k-points): 2 s on 4 vCPUs (AMD EPYC).", "r²SCAN ΔSCF core-level binding energy from a ground state and a spin-polarised core-hole run (88 atoms, 4 k-points): 1.9 min on 16 vCPUs (Intel Xeon).", "Together these used 4.3 vCPU-hours."]}}